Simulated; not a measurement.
{"formula": "AgNi2CoF8", "space_group": "Cmmm", "property": "orbital make-up of the electronic states", "method": {"name": "r²SCAN+U (U = 2.4 eV on Ni and 2.3 eV on Co), with Löwdin's projections of the states", "program": "our DFT code", "known_error": "In our tests on eleven compounds of Cr to Ni, VASP's U, which acts on other orbitals than our DFT code's, gave the d states 1 to 9 points more of the valence edge, in one made the lowest empty state another band's, and moved the d states' centre up by up to 0.4 eV and the anion's p down by up to 0.6 in the five where those were compared, while another choice of orbitals often changes a share by 10 to 60% of itself."}, "notes": ["Our DFT code projects the states on free atoms' orbitals, made orthogonal by Löwdin's method, and our own script averages over energy, so counts and shares are approximate.", "A shell's centre is the mean energy of the middle 80% of its filled states, over all its element's atoms, and its marks are the means around their 10% and 90% points. Its count includes its share of the bonds, so a formally empty shell has one too.", "What a shell has below the lowest energy that is counted, as in the 2s bands of N, O and F, is left out, so its count can be short.", "Energies are from the valence-band top, and states are counted down to −12 eV. A shell may have gaps between its marks, so its centre is a mean and needn't be a level. Weight in a distant band can pull a mark far out, and the centre too.", "The U lowers the filled states of the shell that it acts on and raises the empty ones, so these figures depend on its size.", "The shares of the highest filled and the lowest empty state are means over any states that are degenerate with them. Those within 0.3 eV can differ, since a flatter band nearby can outweigh that state.", "The rest of the states lies in shells that aren't named, such as most elements' outer s, or in no orbital, as between the atoms. Most metals' empty p shells aren't projected on, so their neighbours' counts and shares take in part of that weight.", "The remaining notes are on the crystal's structure and ground state.", "r²SCAN+U can choose the wrong magnetic order, or give one to a crystal that really has none."], "caution": "The crystal's structure or ground state is in some doubt; see the notes after the results.", "structure": {"cell": {"a": 6.67, "b": 6.694, "c": 6.491}, "sites": [["Ag", "2a", 0, 0, 0], ["Ni", "4l", 0, 0.5, 0.2586], ["Co", "2d", 0, 0, 0.5], ["F", "4g", 0.3169, 0, 0], ["F", "4h", 0.3048, 0, 0.5], ["F", "8n", 0, 0.2067, 0.2769]], "relaxed_in": "r²SCAN+U (U = 2.4 eV on Ni and 2.3 eV on Co)", "starting_structure": "a calculated one from the Alexandria database"}, "values": {"filled_shells": {"Ag 4d": {"electrons_per_atom": 9.4, "centre_eV": -2.5, "lower_mark_eV": -5.3, "upper_mark_eV": -0.7}, "Ni 3d": {"electrons_per_atom": 8.1, "centre_eV": -2.9, "lower_mark_eV": -5.9, "upper_mark_eV": -1.5}, "Co 3d": {"electrons_per_atom": 7.0, "centre_eV": -2.77, "lower_mark_eV": -6.0, "upper_mark_eV": -0.3}, "F 2p": {"electrons_per_atom": 5.7, "centre_eV": -4.21, "lower_mark_eV": -6.2, "upper_mark_eV": -1.9}}, "shares_within_0.3_eV_of_the_valence_band_top_percent": {"Co 3d": 67, "F 2p": 15, "Ag 4d": 15, "Ni 3d": 2, "the rest": 1}, "shares_within_0.3_eV_of_the_conduction_band_bottom_percent": {"Ag 4d": 51, "F 2p": 28, "Co 3d": 16, "Ni 3d": 2, "the rest": 2}, "shares_of_the_highest_filled_state_percent": {"Co 3d": 82, "F 2p": 15, "Ni 3d": 2}, "shares_of_the_lowest_empty_state_percent": {"Ag 4d": 67, "F 2p": 27, "Ni 3d": 2, "the rest": 4}}, "ground_state": {"method": "r²SCAN+U", "program": "our DFT code", "energy_above_hull_meV_per_atom": 36, "magnetic_order": "ferrimagnetic"}, "notes_on_the_results": {"notes": ["The remaining notes are on the crystal's structure and ground state.", "The electrons with a U may settle in several states, and this is the lowest that a search found in this cell.", "The crystal has moments on Ag, which has no U, and in our tests on such compounds so narrow a gap in r²SCAN+U was typically a seventh of HSE06's."]}, "run_times": {"this_property": ["Our DFT code, r²SCAN+U single point with density of states (12 atoms, 384 k-points, 1,296-point k-mesh for the density of states, spin-polarised): 54 s on 16 vCPUs (AMD EPYC)."]}}